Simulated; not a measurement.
{"formula": "CdFe2O4", "space_group": "Fd-3m", "property": "cell", "units": {"volume": "Å³ per atom", "a": "Å"}, "notes": ["A calculated cell leaves out zero-point and thermal expansion, unless its method names them.", "The starting structure is a calculated one from the Materials Project, with 14 atoms in the primitive cell.", "The ground states with a U are in r²SCAN+U (U = 2.5 eV on Fe) and PBE+U (U = 3.5 eV on Fe).", "Each ground state has the lowest of a few collinear magnetic orders, which needn't be the real crystal's.", "A method without structure_from relaxed the crystal itself. Its time sums all of its runs on this crystal, with any search of magnetic orders. A method with structure_from starts from that ground state, whose runs its time leaves out, and so does one with relaxed_again_from, which then relaxes the crystal by its own method. Runs on elements and free atoms, which many crystals share, are mostly left out too. Machines differ, so like runs' times can differ severalfold. K-points are counted before symmetry."], "calculated": {"GGAs": [{"method": "AM05", "program": "VASP 6.6.1", "values": {"volume": 11.57, "a": 8.654}, "magnetic_order": "antiferromagnetic, undecided"}, {"method": "BLYP", "program": "our DFT code", "values": {"volume": 12.48, "a": 8.875}, "magnetic_order": "antiferromagnetic", "vCPU_hours": 1.4, "longest_run": "Our DFT code, BLYP single point with band energies (28 atoms, 256 k-points, bands at 61 k-points, spin-polarised): 80 s on 16 vCPUs (AMD EPYC)"}, {"method": "PBE", "program": "VASP 6.6.1", "values": {"volume": 12.08, "a": 8.778}, "magnetic_order": "antiferromagnetic"}, {"method": "PBE", "program": "our DFT code", "values": {"volume": 12.08, "a": 8.779}, "magnetic_order": "antiferromagnetic", "vCPU_hours": 0.92, "longest_run": "Our DFT code, PBE single point with band energies (28 atoms, 108 k-points, bands at 62 k-points, spin-polarised): 71 s on 16 vCPUs (Intel Xeon)"}, {"method": "PBEsol", "program": "our DFT code", "notes": ["The ground state's runs didn't search the filling of the open d or f shell, so a state of lower energy, perhaps with a gap, may have been missed."], "values": {"volume": 10.4, "a": 8.351}, "magnetic_order": "ferromagnetic", "vCPU_hours": 1.3, "longest_run": "Our DFT code, PBEsol relaxation (28 atoms, 150 k-points, spin-polarised, 7 steps): 5.9 min on 4 vCPUs (Intel Xeon)"}, {"method": "revPBE", "program": "our DFT code", "values": {"volume": 12.39, "a": 8.852}, "magnetic_order": "antiferromagnetic", "vCPU_hours": 1.1, "longest_run": "Our DFT code, revPBE single point with band energies (28 atoms, 108 k-points, bands at 62 k-points, spin-polarised): 57 s on 16 vCPUs (Intel Xeon)"}, {"method": "RPBE", "program": "our DFT code", "values": {"volume": 12.5, "a": 8.879}, "magnetic_order": "antiferromagnetic", "vCPU_hours": 0.76, "longest_run": "Our DFT code, RPBE single point with band energies (28 atoms, 108 k-points, bands at 62 k-points, spin-polarised): 47 s on 16 vCPUs (Intel Xeon)"}], "GGAs with dispersion forces": [{"method": "BEEF-vdW", "program": "VASP 6.6.1", "values": {"volume": 12.32, "a": 8.836}, "magnetic_order": "antiferromagnetic"}, {"method": "optB86b-vdW", "program": "VASP 6.6.1", "values": {"volume": 11.79, "a": 8.707}, "magnetic_order": "antiferromagnetic"}, {"method": "PBE+D3", "program": "our DFT code", "values": {"volume": 11.88, "a": 8.729}, "magnetic_order": "antiferromagnetic", "vCPU_hours": 1.1, "longest_run": "Our DFT code, PBE+D3 single point with band energies (28 atoms, 108 k-points, bands at 62 k-points, spin-polarised): 40 s on 16 vCPUs (Intel Xeon)"}, {"method": "rev-vdW-DF2", "program": "VASP 6.6.1", "values": {"volume": 11.81, "a": 8.713}, "magnetic_order": "antiferromagnetic"}, {"method": "revPBE+D3", "program": "our DFT code", "values": {"volume": 11.97, "a": 8.752}, "magnetic_order": "antiferromagnetic", "vCPU_hours": 1.2, "longest_run": "Our DFT code, revPBE+D3 single point with band energies (28 atoms, 108 k-points, bands at 62 k-points, spin-polarised): 61 s on 16 vCPUs (Intel Xeon)"}, {"method": "vdW-DF-cx", "program": "VASP 6.6.1", "values": {"volume": 11.66, "a": 8.677}, "magnetic_order": "antiferromagnetic"}], "meta-GGAs": [{"method": "LAK", "program": "VASP 6.6.1", "values": {"volume": 12.17, "a": 8.801}, "magnetic_order": "antiferromagnetic"}, {"method": "r²SCAN", "program": "our DFT code", "values": {"volume": 11.8, "a": 8.71}, "magnetic_order": "antiferromagnetic", "vCPU_hours": 0.79, "longest_run": "Our DFT code, r²SCAN single point with band energies (28 atoms, 108 k-points, bands at 43 k-points, spin-polarised): 38 s on 16 vCPUs (Intel Xeon)"}, {"method": "r²SCAN", "program": "VASP 6.6.1", "values": {"volume": 11.78, "a": 8.706}, "magnetic_order": "antiferromagnetic"}, {"method": "r²SCAN", "program": "ABINIT 10.8.3", "values": {"volume": 11.81, "a": 8.713}, "magnetic_order": "antiferromagnetic"}, {"method": "r²SCAN+D3", "program": "our DFT code", "values": {"volume": 11.72, "a": 8.689}, "magnetic_order": "antiferromagnetic", "vCPU_hours": 0.72, "longest_run": "Our DFT code, r²SCAN+D3 single point with band energies (28 atoms, 108 k-points, bands at 41 k-points, spin-polarised): 37 s on 16 vCPUs (Intel Xeon)"}, {"method": "r²SCAN+D4", "program": "our DFT code", "values": {"volume": 11.71, "a": 8.688}, "magnetic_order": "antiferromagnetic", "vCPU_hours": 1.0, "longest_run": "Our DFT code, r²SCAN+D4 single point with band energies (28 atoms, 108 k-points, bands at 43 k-points, spin-polarised): 89 s on 16 vCPUs (Intel Xeon)"}, {"method": "r²SCAN+rVV10", "program": "our DFT code", "values": {"volume": 11.7, "a": 8.685}, "magnetic_order": "antiferromagnetic", "vCPU_hours": 0.88, "longest_run": "Our DFT code, r²SCAN+rVV10 single point with band energies (28 atoms, 108 k-points, bands at 43 k-points, spin-polarised): 40 s on 16 vCPUs (AMD EPYC)"}], "functionals with a Hubbard U": [{"method": "PBE+U", "program": "our DFT code", "values": {"volume": 12.31, "a": 8.833}, "magnetic_order": "antiferromagnetic", "vCPU_hours": 0.65, "longest_run": "Our DFT code, PBE+U single point (28 atoms, 108 k-points, spin-polarised): 49 s on 4 vCPUs (Intel Xeon)"}, {"method": "r²SCAN+U", "program": "our DFT code", "values": {"volume": 11.89, "a": 8.733}, "magnetic_order": "antiferromagnetic", "vCPU_hours": 0.81, "longest_run": "Our DFT code, r²SCAN+U single point with band energies (28 atoms, 108 k-points, bands at 31 k-points, spin-polarised): 53 s on 16 vCPUs (AMD EPYC)"}], "hybrid functionals": [{"method": "B3LYP", "program": "our DFT code", "values": {"volume": 12.13, "a": 8.791}, "magnetic_order": "antiferromagnetic", "vCPU_hours": 4.9, "longest_run": "Our DFT code, B3LYP single point (28 atoms, 32 k-points, spin-polarised): 2.5 min on 32 vCPUs (AMD EPYC)"}, {"method": "HSE06", "program": "our DFT code", "values": {"volume": 11.81, "a": 8.712}, "magnetic_order": "antiferromagnetic", "vCPU_hours": 4.4, "longest_run": "Our DFT code, HSE06 single point (28 atoms, 32 k-points, spin-polarised): 2.0 min on 32 vCPUs (AMD EPYC)"}, {"method": "HSE06+D3", "program": "our DFT code", "values": {"volume": 11.61, "a": 8.664}, "magnetic_order": "antiferromagnetic", "vCPU_hours": 4.8, "longest_run": "Our DFT code, HSE06+D3 relaxation (14 atoms, 4×4×4 k-mesh, spin-polarised, 4 steps): 2.2 min on 16 vCPUs (Intel Xeon)"}, {"method": "HSEsol", "program": "our DFT code", "values": {"volume": 11.5, "a": 8.635}, "magnetic_order": "antiferromagnetic", "vCPU_hours": 13, "longest_run": "Our DFT code, HSEsol single point with band energies (28 atoms, 32 k-points, bands at 2 k-points, spin-polarised): 7.1 min on 16 vCPUs (Intel Xeon)"}, {"method": "PBE0", "program": "our DFT code", "values": {"volume": 11.8, "a": 8.71}, "magnetic_order": "antiferromagnetic", "vCPU_hours": 4.4, "longest_run": "Our DFT code, PBE0 single point (28 atoms, 32 k-points, spin-polarised): 2.0 min on 32 vCPUs (AMD EPYC)"}, {"method": "r²SCANh", "program": "our DFT code", "values": {"volume": 11.73, "a": 8.694}, "magnetic_order": "antiferromagnetic", "vCPU_hours": 5.7, "longest_run": "Our DFT code, r²SCANh single point (28 atoms, 32 k-points, spin-polarised): 4.4 min on 32 vCPUs (AMD EPYC)"}]}, "without_a_value": [{"methods": ["SCAN in VASP"], "why": "Our set-up doesn't run it."}, {"methods": ["r²SCAN-L in VASP"], "why": "Our set-up doesn't run it."}, {"methods": ["OFR2 in VASP"], "why": "Our set-up doesn't run it."}]}